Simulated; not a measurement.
{"formula": "Na2NpSnS4", "space_group": "P2/m", "property": "electric field gradients and quadrupole couplings", "method": {"name": "r²SCAN", "program": "dft", "known_error": "In our tests on 74 crystals, none a known magnet or with a U, 83 quadrupole couplings lay typically 10% from the measured ones, but small ones can be far off, and in four salts with nearly degenerate d orbitals Fe's Mössbauer splittings were mostly 1.6 to 3 times too large."}, "notes": ["The gradients are for atoms at rest. Vzz is the tensor's principal value of largest size. A coupling is the size of eQVzz/h, for the isotope's tabulated quadrupole moment Q (Stone, IAEA, INDC(NDS)-0833, 2021). A site's number counts its element's sites in the structure's order.", "Spin–orbit coupling is left out, which can move the gradients at and beside Np and Sn. In our tests it moved some heavy elements' by next to nothing, and Bi's in Bi₂Se₃ by over half.", "The gradients are those of the magnetic state, whose order, uneven filling of the orbitals or slight distortion can give a site a gradient or an asymmetry that the structure's symmetry forbids. Where it makes a site's atoms differ, the largest is given. An NQR line leaves out the hyperfine field of that order, which would split it.", "The remaining notes are on the crystal's structure and ground state.", "A partly filled 5f shell has several states in r²SCAN, and a calculation can end in one that is up to 0.1 eV per atom above the lowest, with another gap and another ranking of the magnetic orders.", "The ground state's moments on neptunium are the spins alone, without the orbital moments that spin–orbit coupling brings. The real moments on neptunium, and their order, may be quite different, or they may vanish.", "r²SCAN puts the filled 5f levels of neptunium too high and the empty ones too low, so the real gap may be much wider than r²SCAN's.", "r²SCAN can choose the wrong magnetic order, or give one to a crystal that really has none."], "caution": "Some of these results are doubtful; see the notes after them.", "values": {"sites": {"Na1": {"Vzz_1e21_V_per_m2": 0.24, "asymmetry": 0.58, "Vzz_axis": "along c", "isotope": "23Na", "quadrupole_coupling_size_MHz": 0.599, "highest_NQR_line_MHz": 0.316}, "Na2": {"Vzz_1e21_V_per_m2": -0.2, "asymmetry": 0.9, "Vzz_axis": "at 45° to its shortest bond (to S)", "isotope": "23Na", "quadrupole_coupling_size_MHz": 0.502, "highest_NQR_line_MHz": 0.283}, "Np": {"Vzz_1e21_V_per_m2": null}, "Sn": {"Vzz_1e21_V_per_m2": 1.34, "asymmetry": 0.59}, "S1": {"Vzz_1e21_V_per_m2": 3.04, "asymmetry": 0.19, "isotope": "33S", "quadrupole_coupling_size_MHz": 5.1, "highest_NQR_line_MHz": 2.56}, "S2": {"Vzz_1e21_V_per_m2": -3.24, "asymmetry": 0.02, "isotope": "33S", "quadrupole_coupling_size_MHz": 5.44, "highest_NQR_line_MHz": 2.72}}}, "structure": {"cell": {"a": 6.904, "b": 4.053, "c": 7.175, "beta": 109.34}, "sites": [["Na", "1a", 0, 0, 0], ["Na", "1f", 0, 0.5, 0.5], ["Np", "1e", 0.5, 0.5, 0], ["Sn", "1g", 0.5, 0, 0.5], ["S", "2m", 0.272, 0, 0.7682], ["S", "2n", 0.2717, 0.5, 0.2354]], "relaxed_in": "r²SCAN", "starting_structure": "a calculated one from the Alexandria database"}, "ground_state": {"method": "r²SCAN", "program": "dft", "energy_above_hull_meV_per_atom": 37, "magnetic_order": "antiferromagnetic"}, "notes_on_the_results": {"notes": ["In 10²¹ V/m², Vzz comes out as +14.2 (asymmetry 0.73) at Np. That isn't given as a value, since the f shell may be partly filled, and this calculation can't be relied on for which of its orbitals are filled.", "Where the asymmetry is near 1, Vzz's sign and axis say little."]}, "run_times": {"this_property": ["r²SCAN single point with electric field gradients (16 atoms, 112 k-points, spin-polarised): 74 s on 16 vCPUs (Intel Xeon)."]}}